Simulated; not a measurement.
{"formula": "IrGe4", "space_group": "P3_121", "property": "surface energy and work function", "of": {"face": "(0 0 0 1)", "termination": "half a plane of Ge, with Ge at 0.91 Å beneath it as cut"}, "method": {"name": "r²SCAN on a slab", "program": "dft", "known_error": "In our r²SCAN tests, work functions were 0.2 eV too low on average and up to 0.7 (37 faces of 16 crystals), and five elements' mean surface energies within 21% of measurement; compounds' are untested."}, "notes": ["The surface stress is rough: in our test on one face of a metal, it went from 0.8 to 1.9 N/m with the mesh and the thickness.", "The cut leaves half of one plane on each side, and a face that ends in a whole plane can have very different values.", "The slab is bare and stoichiometric. A learned potential (PET-OMat) chose its cut and starting positions, from which r²SCAN relaxed it. A reconstruction may have been missed, and no other thickness was tried.", "The values leave out spin–orbit coupling."], "caution": "Some of these results are doubtful; see the notes after them.", "values": {"surface_energy_J_per_m2": 1.26, "work_function_eV": 4.64, "tensile_surface_stress_averaged_over_directions_N_per_m": 1.0, "outer_atoms_move_out_from_slab_middle_A": {"Ge": {"least": -0.34, "greatest": -0.1}}}, "structure": {"cell": {"a": 6.233, "c": 7.805}, "sites": [["Ir", "3a", 0.3172, 0, "1/3"], ["Ge", "3b", 0.0742, 0, "5/6"], ["Ge", "3b", 0.6156, 0, "5/6"], ["Ge", "6c", 0.2194, 0.4811, 0.9501]], "relaxed_in": "r²SCAN", "starting_structure": "a calculated one from the Materials Project", "slab": {"atoms": 60, "thickness_A": 15.6, "surface_cell": {"a": 6.23, "b": 10.8, "gamma": 90.0}}}, "ground_state": {"method": "r²SCAN", "program": "dft", "energy_above_hull_meV_per_atom": 38, "magnetic_order": "none"}, "notes_on_the_results": {"notes": ["Relaxing forms new Ge–Ge bonds of 2.60 Å in place of severed ones.", "It moves Ge atoms by up to 1.0 Å, so the values are of a face that has rearranged, and may no longer end as it was cut.", "The cut breaks 14.9 Ge–Ge (2.56 to 2.86 Å) and 11.9 Ir–Ge (2.53 to 2.59 Å) bonds per nm², besides 3.0 Ge–Ge (3.07 Å) contacts, for the two new faces together.", "Another cut of this face gives 1.34 J/m², as the mean of its two sides."]}, "run_times": {"this_property": ["The learned potential PET-OMat, first guess at the structure, which DFT may not use (15 atoms): 12 s on 4 vCPUs (AMD EPYC).", "The learned potential PET-OMat, screening and relaxations of candidate slabs, 3 runs (at most 112 atoms): from 79 s (1 face) to 5.6 min (12 faces) on 16 vCPUs (AMD EPYC), summing to 8.6 min.", "r²SCAN relaxation in a fixed cell, 6 runs (cell with vacuum): from 69 s (30 atoms, 36 k-points, 7 steps) to 3.5 min (60 atoms, 24 k-points, 6 steps) on 16 vCPUs, summing to 13 min.", "r²SCAN single point, 2 runs (45 atoms, 54 k-points, cell with vacuum): 7 s each on one H100 GPU.", "r²SCAN single point, 2 runs (15 atoms): 4.8 min (819 k-points) and 5.6 min (810 k-points) on 4 vCPUs (Intel Xeon 6975P-C).", "r²SCAN single point, 6 runs: from 29 s (15 atoms, 9×9×9 k-mesh) to 3.4 min (60 atoms, 54 k-points, cell with vacuum) on 16 vCPUs (AMD EPYC), summing to 8.8 min.", "Together these used 8.9 vCPU-hours and 13 s of an H100.", "These runs were for 6 cuts of its faces together."]}}